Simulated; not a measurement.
{"formula": "ZnGa2O4", "space_group": "Fd-3m", "property": "point defect", "of": {"defect": "Cl on O's site"}, "method": {"name": "HSE06 supercell at one k-point, with the atoms held where r²SCAN left them after a search in PBEsol, and corrected for its size", "program": "VASP 6.6.1, with our DFT code for the band gap and the permittivities, and pydefect 0.10.1 for the correction", "known_error": "Twenty donors' levels were 0.13 eV from measured ones on average, but the eight deeper than 0.1 eV were 0.3 off and the worst 1.2."}, "notes": ["Charges from +1 to −1 were calculated, in a supercell of 84 atoms whose images lie 10.2 Å apart. There, at one mean-value k-point, away from Γ, VASP relaxed eight defect structures with PBEsol, and then, with r²SCAN, the best at each charge that the defect held. A relaxation stops, often at its first step in the second functional, once it is predicted to gain under 4 meV more in the first or 8 meV in the second, and that gain is counted. One that runs out of steps may have up to 50 meV left. The size correction (after Kumagai and Oba) uses a static permittivity of 10.5.", "A DX centre isn't ruled out, since the search has missed that deep state of charge −1 in other such donors. Only the nearest neighbours are listed, so longer bonds may be left out.", "The remaining notes are on the crystal's structure and ground state.", "The gap in r²SCAN is typically 20 to 30% too narrow, by our tests."], "caution": "Some of these results are doubtful; see the notes after them.", "values": {"host_band_gap_eV": 4.4, "stable_charges": [1, 0], "transition_levels": [{"charges": "+1/0", "above_valence_band_eV": 4.37, "below_conduction_band_eV": 0.03, "kind": "shallow donor"}]}, "structure": {"origin_choice": 2, "cell": {"a": 8.328}, "sites": [["Zn", "8a", 0.125, 0.125, 0.125], ["Ga", "16d", 0.5, 0.5, 0.5], ["O", "32e", 0.2616, 0.2616, 0.2616]], "relaxed_in": "r²SCAN", "starting_structure": "a calculated one from the Materials Project"}, "ground_state": {"method": "r²SCAN", "program": "our DFT code", "energy_above_hull_meV_per_atom": 0, "magnetic_order": "none"}, "notes_on_the_results": {"notes": ["VASP then ran HSE06 on two of the defect's structures and on the perfect cell, with the atoms held. Those are the states that were stable in r²SCAN or might become so, and the hybrid hasn't tested any other charge. The valence-band top is the perfect cell's highest level, moved by r²SCAN's step from its k-point to the true top, and the gap of 4.4 eV is HSE06's by our DFT code.", "As the Fermi level rises through the gap, the defect's charge goes from +1 to 0. (+1/0) is shallow: no deeper state of its electron was found, and a hydrogen-like model with a calculated band mass of 0.27 free-electron masses binds it by roughly 0.033 eV. No negative state was found to be stable in the gap.", "Counting from the valence-band top, the study from r²SCAN's energies, in the same gap, has (+1/0) shallow, about 0.033 eV from the conduction-band bottom by a hydrogen-like model.", "At a charge of +1, it has 1 Zn at 2.31 Å and 3 Ga at 2.38 Å, where O had 1 Zn at 1.97 Å and 3 Ga at 1.99 Å, and lies 0.4 Å off the site, and one Zn atom has moved 0.7 Å away from the defect's site.", "In HSE06 some of the charge is in a band at a charge of 0, so that state is left out.", "These further numbers aren't settled. A state at a charge of 0 isn't counted, since some of the charge is in a band. If it is counted, then by HSE06's own states, at +1 and 0, (+1/0) lies 0.67 eV inside the conduction band. The energy of so spread an electron depends on the cell. At its one k-point, the perfect crystal's lowest empty level lies 0.98 eV above the conduction-band bottom, and the electron gains up to 0.15 eV by exchange with itself.", "A shallow level's depth isn't the hybrid's own, since the model takes its mass and permittivity from the study in r²SCAN. HSE06 often makes so wide a gap too narrow, by a few tenths of an eV or, in the widest, by over 2 eV, so levels may lie further from one edge or both than is given, and one just inside the true gap may be missed.", "The remaining notes are on the crystal's structure and ground state.", "Learned potentials relaxed some other structures of this formula and put them higher, and DFT didn't calculate them, so one may still be lower."]}, "run_times": {"this_property": ["Our DFT code, r²SCAN single point (14 atoms, 4×4×4 k-mesh): 5 s on 4 vCPUs (Intel Xeon Platinum 8259CL).", "Our DFT code, HSE06 single point with band energies (14 atoms, 4×4×4 k-mesh, bands at 1 k-point): 22 s on 16 vCPUs (AMD EPYC).", "Our DFT code, r²SCAN single point with band energies (14 atoms, 5×5×5 k-mesh, bands at 4 k-points): 6 s on 4 vCPUs (AMD EPYC).", "Our DFT code, r²SCAN DFPT Γ-point phonons, permittivity and Born charges with their ground state (14 atoms, 4×4×4 k-mesh, 4×4×4 k-mesh for the density and further k-points of its own for the field's response): 13 s on 16 vCPUs (AMD EPYC).", "pydefect, finite-size charge corrections, 8 runs: 2 to 3 s each on 4 vCPUs, summing to 17 s.", "Its runs, timed or not, include those on the perfect crystal, and the semilocal search for the defect's structures."]}}